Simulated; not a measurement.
{"formula": "In3GaN4", "space_group": "Cm", "property": "point defect", "of": {"defect": "Mg on Ga's site"}, "method": {"name": "DD-RSH-CAM supercell at one k-point, with the atoms relaxed from where r²SCAN left them after a search in PBEsol, and corrected for its size, with r²SCAN's changes of energy in a larger supercell of 144 atoms", "program": "VASP 6.6.1, with our DFT code for the band gap and the permittivities, and pydefect 0.10.1 for the correction", "known_error": "Four deep acceptors' levels were 0.4 to 1.2 eV deeper than measured; those tests had no larger supercell and no relaxation in the hybrid."}, "notes": ["Those differ slightly, which adds to the error of any difference between the runs, and can by itself fail a check.", "Charges from +1 to −1 were calculated, in a supercell of 72 atoms whose images lie 10.3 Å apart. There, at one mean-value k-point, away from Γ, VASP relaxed 13 defect structures with PBEsol, and then, with r²SCAN, the best at each charge that the defect held. A relaxation stops, often at its first step in the second functional, once it is predicted to gain under 4 meV more in the first or 8 meV in the second, and that gain is counted. One that runs out of steps may have up to 50 meV left. The size correction (after Kumagai and Oba) uses a static permittivity of 11.9 to 13.2 by axis, from our DFT code's perturbation theory with r²SCAN. That functional gives this crystal a direct gap of only 0.33 eV, so the permittivity is a rough one, from a coarse k-mesh that avoids the points of high symmetry.", "Only the nearest neighbours are listed, so longer bonds may be left out.", "A shallow level's depth isn't the hybrid's own, since the model takes its mass and permittivity from the study in r²SCAN."], "caution": "The crystal's structure or ground state is in some doubt; see the notes after the results.", "structure": {"cell": {"a": 12.681, "b": 3.449, "c": 5.992, "beta": 117.93}, "sites": [["In", "2a", 0, 0, 0], ["In", "2a", 0.2441, 0, 0.9068], ["In", "2a", 0.4888, 0, 0.4893], ["Ga", "2a", 0.7457, 0, 0.4176], ["N", "2a", 0.1947, 0, 0.2137], ["N", "2a", 0.4337, 0, 0.0975], ["N", "2a", 0.6827, 0, 0.6624], ["N", "2a", 0.9213, 0, 0.5933]], "relaxed_in": "r²SCAN", "starting_structure": "an ordered model of a disordered alloy, made by putting other elements into a structure from the Materials Project or the Crystallography Open Database and relaxing it with the learned potential PET-OMat"}, "values": {"host_band_gap_eV": 0.98, "stable_charges": [0, -1], "transition_levels": [{"charges": "0/-1", "above_valence_band_eV": 0.06, "below_conduction_band_eV": 0.92, "kind": "shallow acceptor"}]}, "ground_state": {"method": "r²SCAN", "program": "our DFT code", "energy_above_hull_meV_per_atom": 47, "magnetic_order": "none"}, "notes_on_the_results": {"notes": ["VASP then relaxed the perfect cell and four of the defect's structures in DD-RSH-CAM, on the same lattice. The perfect cell's atoms moved by up to 0.01 Å, which gained 0.01 eV, and the defect's structures were given the same moves beforehand. The valence-band top is the perfect cell's highest level, moved by r²SCAN's step from its k-point to the true top. The gap of 0.98 eV is DD-RSH-CAM's by our DFT code on r²SCAN's structure, plus the 0.01 eV by which relaxing widened it at the cell's k-point. DD-RSH-CAM's share of exact exchange falls from 100% at short range to 12% at long range, which is the inverse of the crystal's electronic permittivity, and is half way between at 0.4 Å.", "With r²SCAN, VASP also relaxed the states that are stable or nearly so in a larger supercell, of 144 atoms whose images lie 13.2 Å apart, and corrected them likewise. That changed their energies by −0.03 eV at −1. DD-RSH-CAM wasn't run in that cell, and its energies at those charges are given the same changes.", "As the Fermi level rises through the gap, the defect's charge goes from 0 to −1. (0/−1) is shallow: no deeper state of its hole was found, and a hydrogen-like model with a calculated band mass of 0.66 free-electron masses binds it by roughly 0.058 eV. No positive state was found to be stable in the gap.", "Counting from the valence-band top, the study from r²SCAN's energies, in HSE06's gap of 1.0 eV, has (0/−1) shallow, about 0.058 eV from the valence-band top by a hydrogen-like model.", "At a charge of −1, it has 4 N at 2.08 to 2.14 Å, where Ga had 4 N at 1.97 to 2.04 Å.", "The defect's own relaxation in DD-RSH-CAM gained 0.03 eV at +1, 0.05 eV at 0 and 0.00 eV at −1.", "These further numbers aren't settled. Another state at a charge of 0 isn't counted, since some of the charge is in a band. If it is counted, then by DD-RSH-CAM's own states, at +1, 0 and −1, (0/−1) lies 0.26 eV above the valence-band top. The energy of so spread a hole depends on the cell. At its one k-point, the perfect crystal's highest filled level lies 0.15 eV below the valence-band top, and the hole gains up to 0.22 eV by exchange with itself.", "The remaining notes are on the crystal's structure and ground state.", "Another structure of this formula, one from the Materials Project in space group P6_3mc, lies 26 meV per atom below the crystal.", "In r²SCAN, a gap as narrow as this crystal's is often half the real one, or less."]}, "run_times": {"this_property": ["Our DFT code, r²SCAN DFPT permittivity and Born charges with their ground state (8 atoms, 384 k-points, further k-points of its own for the field's response): 45 s on 16 vCPUs (AMD EPYC).", "Our DFT code, RPA@r²SCAN dielectric matrix at one q-point with its ground state (8 atoms, 6 k-points, 1,039 empty bands, 150 eV screening cutoff): 21 s on 16 vCPUs (AMD EPYC).", "Our DFT code, DD-RSH-CAM single point (8 atoms, 135 k-points): 55 s on 16 vCPUs (AMD EPYC).", "Our DFT code, DD-RSH-CAM's screened stand-in single point with band energies (8 atoms, 135 k-points, bands at 1 k-point): 74 s on 16 vCPUs (AMD EPYC).", "Our DFT code, r²SCAN single point (8 atoms, 80 k-points): 6 s on 4 vCPUs (Intel Xeon 6975P-C).", "Our DFT code, HSE06 single point with band energies (8 atoms, 135 k-points, bands at 1 k-point): 65 s on 16 vCPUs (AMD EPYC).", "Our DFT code, r²SCAN single point with band energies (8 atoms, 225 k-points, bands at 4 k-points): 16 s on 4 vCPUs (Intel Xeon).", "Our DFT code, r²SCAN DFPT permittivity and Born charges with their ground state (8 atoms, 80 k-points): 64 s on 16 vCPUs (AMD EPYC).", "Our DFT code, r²SCAN DFPT Γ-point phonons with their ground state (8 atoms, 80 k-points): 5.4 min on 16 vCPUs (AMD EPYC).", "pydefect, finite-size charge corrections, 17 runs: 2 to 4 s each on 4 vCPUs, summing to 46 s.", "Its runs, timed or not, include those on the perfect crystal, and the semilocal search for the defect's structures."]}}